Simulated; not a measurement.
{"material": "amorphous SiO₂/largely crystalline HfO₂ with an oxide layer of 50% Be and 50% V, at 10.9×10¹⁴ cations/cm²", "family": "thinner and thicker dipole layers between amorphous silica and largely crystalline hafnia", "design": {"dopant": "V", "codopant": "Be", "share": 50, "cations": 12}, "added_cations_1e14_per_cm2": {"Be": 5.44, "V": 5.44}, "method": "Learned potentials made this structure. NEP89 quenched the two films, and PET-MAD relaxed them, and then, with every mass set to 25 u, melted the middle of the stack at 5000 K, held it at 3200 K for 4.5 ps, cooled it to 1400 K in 9 ps and then to 100 K, and relaxed it. r²SCAN at 500 eV (PAW, Γ point, dipole correction) then relaxed it for up to 12 steps, towards 0.12 eV/Å. Atoms tagged 0 stayed where the potentials put them, and those tagged 2 moved as one body. The undoped stacks' and crystalline oxides' values were calculated beforehand in the DFT code, with the same PAW files. A threshold shift is the vacuum step of a blank, which is the same stack with a layer of HfO₂, less this stack's. The blank's layer has as many cations as this one. What HSE06 adds to the blank is taken from a blank with eight. No cell was tested for whether bonds still join the silica to the hafnia.", "check_against_measurements": "At this dose the method failed its check. With La, Al and Y, mean shifts from the blank were 0.37 V off, where predicting no shift gives 0.29, though the three came out in the measured order. From the stack with no layer, which wasn't the check's zero, they were 0.20 V off. The measured values were interpolated or scaled from other doses, and the other elements and quantities are unchecked at this one. No measured shift was compared for Be. No measured shift was compared for V.", "limits": "There is no silicon channel, gate metal or fixed charge, and the layer was put at the interface by hand. The potentials have no explicit long-range electrostatics. PET-MAD's energies favour large dipoles more than r²SCAN's do, so it probably exaggerates differences between layers. The slab's free faces can set its gap. The melt's height is fixed by an assumed volume for each oxide, which the added thickness mostly repeats.", "note": "This is one small glass. Its step scatters from glass to glass by 0.6 to 1.2 V, depending on the layer, so only the mean of many is a prediction. A state's shares are as the DFT code divides it among the atoms, and another division would give other shares.", "zero_of_the_shifts": "The blank only adds HfO₂ to HfO₂, which should shift nothing, yet its vacuum step lies 0.41 ± 0.05 V from that of the stack with no layer, for an unknown cause. So the zero of these shifts is unsure by about that much, and those from the blank were mostly more negative than the measured ones. This layer's mean shift is negative from the blank and positive from the stack with no layer, so the calculation doesn't show which way it moves a threshold.", "threshold_shift_of_all_cells_V": {"mean": -0.042, "standard_error": 0.078, "cells": 124, "mean_from_the_stack_with_no_layer": 0.357}, "r2SCAN": {"vacuum_step_hafnia_less_silica_eV": -2.121, "slab_gap_eV": 1.562, "highest_filled_state_shares": {"O": 0.93, "Si": 0.04, "Hf": 0.0, "V": 0.0, "Be": 0.02}, "lowest_empty_state_shares": {"O": 0.27, "Si": 0.0, "Hf": 0.03, "V": 0.7, "Be": 0.0}, "threshold_shift_V": 0.177, "largest_force_left_eV_per_angstrom": 0.152, "dopants": {"Be": {"effective_coordination_number": 3.01, "oxygen_bond_angstrom": 1.575, "share_of_its_oxygens_on_Si": 0.38, "share_of_its_oxygens_on_Hf": 0.44}, "V": {"effective_coordination_number": 3.84, "oxygen_bond_angstrom": 1.713, "share_of_its_oxygens_on_Si": 0.39, "share_of_its_oxygens_on_Hf": 0.35}}, "Si_O_Si_bridges": 41, "oxygens_on_one_Si": 15, "O_O_bonds": 0}, "structure_from_the_learned_potentials": {"cell_angstrom": [10.5, 10.5, 30.0], "elements": "O O O O O Si Si O O O O O O O Si O O Si O O O Si Si Si Si O O Si O O O Si O Si O O O O O O O Si O O O Si O Si O O Si Si O O Si O Si O O Si Si O O O Si O Si O O Si O Si Hf Hf Hf Hf Hf O O O O Hf O O Hf O Hf Hf Hf O O O O Hf O Hf O O O O O O O O O O O O O O O Hf Hf O Hf O Hf O O O Hf O Hf O O O O Hf O Hf O Hf Hf Hf O O O O O O O O O Hf O O V O O O V Be O O V O Be O Be O O O V V O Be O O O O O Be O Be O O V", "tags": "111011110011111000011110100010110000011011011000010000010010110001100001212121212122212122111222111222212211211212212212111122111111212212212211111111111111111111111111111111111", "positions_angstrom": [[0.66, 5.506, 11.881], [2.192, 7.267, 10.395], [2.278, 4.7, 10.057], [6.349, 4.383, 5.8], [6.951, 8.942, 9.366], [2.049, 5.852, 11.182], [9.89, 5.054, 12.765], [3.143, 5.731, 12.398], [3.03, 7.819, 6.152], [0.044, 4.913, 8.53], [2.082, 1.503, 11.729], [4.797, 1.176, 15.053], [7.952, 10.052, 11.601], [6.385, 4.857, 11.138], [0.211, 9.624, 14.075], [4.617, 9.996, 6.32], [5.6, 1.878, 5.806], [1.66, 4.864, 8.586], [2.139, 3.711, 7.554], [9.829, 3.485, 13.379], [6.309, 10.068, 13.74], [3.419, 4.411, 16.008], [2.429, 8.636, 9.49], [7.954, 4.515, 6.064], [6.391, 6.427, 10.82], [3.749, 8.804, 8.501], [10.024, 2.492, 7.486], [2.183, 3.877, 5.933], [6.381, 2.642, 10.159], [4.959, 3.397, 7.879], [0.448, 10.124, 12.558], [7.697, 3.828, 10.907], [3.728, 3.622, 5.503], [8.817, 10.15, 6.2], [9.662, 0.844, 5.468], [1.021, 2.878, 5.338], [1.15, 9.013, 8.498], [3.345, 4.739, 19.302], [6.394, 6.399, 9.215], [2.187, 6.271, 7.991], [8.67, 4.923, 11.718], [8.382, 2.835, 13.578], [5.723, 0.973, 8.278], [9.425, 8.493, 9.95], [2.442, 9.732, 10.672], [6.803, 7.678, 8.351], [1.872, 5.429, 5.525], [10.202, 9.527, 8.982], [5.679, 7.827, 7.182], [0.403, 0.281, 15.189], [5.149, 3.364, 6.251], [10.038, 2.383, 5.858], [9.385, 9.998, 7.701], [8.171, 4.303, 7.679], [5.798, 0.552, 6.696], [3.892, 2.028, 9.911], [9.48, 3.697, 8.427], [8.848, 3.365, 5.318], [7.516, 2.664, 12.158], [4.233, 8.568, 6.987], [7.982, 8.75, 10.619], [8.848, 3.291, 9.854], [7.244, 10.468, 6.317], [8.555, 5.945, 5.547], [9.135, 7.288, 6.267], [9.635, 4.204, 16.512], [5.178, 2.292, 9.057], [8.223, 7.359, 7.626], [0.26, 7.228, 6.444], [1.817, 6.752, 6.48], [8.934, 8.699, 5.465], [1.257, 0.232, 11.252], [0.928, 1.294, 24.246], [4.96, 4.78, 20.569], [3.522, 3.044, 23.161], [10.171, 8.202, 20.373], [8.771, 6.544, 23.138], [3.774, 3.057, 21.096], [2.406, 4.793, 22.866], [5.368, 8.811, 20.134], [7.651, 4.795, 22.853], [3.069, 9.898, 19.063], [4.893, 3.048, 24.635], [7.335, 10.038, 24.671], [6.187, 1.293, 24.257], [9.599, 7.114, 18.7], [3.523, 6.546, 23.158], [7.712, 2.685, 18.965], [8.769, 10.044, 23.137], [2.08, 3.042, 24.682], [6.402, 5.629, 16.2], [0.885, 6.373, 20.822], [5.904, 6.179, 13.662], [6.188, 4.794, 24.255], [10.138, 3.044, 24.613], [0.932, 4.792, 24.248], [1.661, 8.493, 19.644], [8.408, 1.3, 14.063], [6.74, 0.658, 19.838], [4.933, 1.3, 22.676], [4.933, 8.294, 22.674], [7.336, 6.544, 24.669], [2.078, 6.544, 24.675], [1.468, 0.768, 19.432], [7.652, 8.294, 22.85], [10.18, 1.298, 22.656], [8.975, 2.979, 20.982], [6.205, 3.196, 20.295], [10.18, 8.298, 22.658], [5.731, 5.487, 18.662], [0.956, 3.204, 20.406], [6.189, 8.292, 24.253], [7.627, 6.56, 19.296], [7.336, 3.045, 24.671], [0.932, 8.295, 24.246], [0.207, 6.698, 16.418], [3.521, 10.047, 23.158], [4.892, 10.047, 24.63], [3.668, 3.21, 17.06], [2.077, 10.045, 24.679], [0.705, 0.553, 17.121], [8.435, 4.654, 19.099], [4.995, 1.475, 20.66], [3.69, 10.376, 20.98], [10.139, 6.545, 24.612], [4.892, 6.546, 24.634], [0.937, 5.091, 18.538], [2.36, 6.506, 19.543], [6.276, 6.468, 20.845], [2.331, 2.906, 18.919], [10.433, 9.312, 17.664], [10.111, 4.758, 20.426], [8.769, 3.045, 23.138], [10.313, 1.373, 20.48], [2.404, 1.296, 22.863], [10.18, 4.792, 22.66], [4.927, 1.429, 12.274], [2.407, 8.298, 22.865], [4.93, 4.799, 22.675], [9.579, 10.045, 20.969], [10.136, 10.05, 24.612], [7.651, 1.294, 22.86], [2.664, 0.084, 17.197], [4.777, 1.394, 16.929], [3.903, 1.523, 18.962], [4.524, 4.157, 14.803], [5.073, 6.666, 17.62], [9.762, 6.029, 14.007], [3.856, 5.9, 16.535], [7.388, 3.731, 14.506], [6.461, 9.546, 19.131], [5.13, 0.752, 13.663], [8.999, 9.232, 14.109], [3.834, 7.629, 18.403], [0.497, 4.941, 16.784], [5.062, 7.265, 11.319], [0.103, 6.982, 14.815], [3.842, 8.095, 13.647], [10.22, 7.827, 17.46], [0.118, 0.259, 10.037], [3.792, 6.646, 21.024], [6.454, 7.704, 17.769], [4.409, 6.847, 12.878], [7.894, 10.273, 13.357], [7.577, 7.392, 11.401], [5.212, 7.615, 21.185], [9.315, 1.514, 18.739], [6.489, 2.276, 17.484], [7.901, 8.688, 19.561], [8.907, 6.55, 21.003], [0.846, 8.223, 14.412], [3.551, 1.64, 11.331], [1.094, 2.565, 17.461], [6.106, 2.048, 11.571], [5.261, 10.087, 17.892], [1.847, 4.533, 15.636], [6.121, 4.891, 14.788]]}, "structure_after_r2SCAN": {"cell_angstrom": [10.5, 10.5, 30.0], "elements": "O O O O O Si Si O O O O O O O Si O O Si O O O Si Si Si Si O O Si O O O Si O Si O O O O O O O Si O O O Si O Si O O Si Si O O Si O Si O O Si Si O O O Si O Si O O Si O Si Hf Hf Hf Hf Hf O O O O Hf O O Hf O Hf Hf Hf O O O O Hf O Hf O O O O O O O O O O O O O O O Hf Hf O Hf O Hf O O O Hf O Hf O O O O Hf O Hf O Hf Hf Hf O O O O O O O O O Hf O O V O O O V Be O O V O Be O Be O O O V V O Be O O O O O Be O Be O O V", "tags": "111011110011111000011110100010110000011011011000010000010010110001100001212121212122212122111222111222212211211212212212111122111111212212212211111111111111111111111111111111111", "positions_angstrom": [[0.54, 5.566, 11.857], [2.136, 7.309, 10.398], [2.231, 4.734, 10.085], [6.349, 4.383, 5.8], [6.952, 8.932, 9.378], [1.947, 5.904, 11.185], [9.774, 5.052, 12.718], [2.987, 5.834, 12.451], [3.03, 7.819, 6.152], [0.044, 4.913, 8.53], [2.057, 1.461, 11.772], [4.647, 0.862, 15.126], [7.981, 10.003, 11.615], [6.328, 4.799, 11.114], [0.285, 9.384, 13.958], [4.617, 9.996, 6.32], [5.6, 1.878, 5.806], [1.66, 4.864, 8.586], [2.139, 3.711, 7.554], [9.755, 3.494, 13.355], [6.38, 10.051, 13.773], [3.198, 3.959, 16.094], [2.43, 8.645, 9.47], [7.954, 4.515, 6.064], [6.384, 6.371, 10.817], [3.749, 8.804, 8.501], [10.024, 2.492, 7.486], [2.183, 3.877, 5.933], [6.37, 2.597, 10.163], [4.959, 3.397, 7.879], [0.523, 9.886, 12.453], [7.635, 3.75, 10.864], [3.728, 3.622, 5.503], [8.817, 10.15, 6.2], [9.662, 0.844, 5.468], [1.021, 2.878, 5.338], [1.15, 9.013, 8.498], [3.039, 4.305, 19.442], [6.396, 6.393, 9.213], [2.187, 6.271, 7.991], [8.591, 4.88, 11.651], [8.337, 2.79, 13.563], [5.723, 0.973, 8.278], [9.436, 8.473, 9.945], [2.506, 9.773, 10.615], [6.803, 7.678, 8.351], [1.872, 5.429, 5.525], [10.202, 9.527, 8.982], [5.679, 7.827, 7.182], [0.63, 0.041, 15.029], [5.149, 3.364, 6.251], [10.038, 2.383, 5.858], [9.385, 9.998, 7.701], [8.171, 4.303, 7.679], [5.798, 0.552, 6.696], [3.9, 2.032, 9.963], [9.48, 3.697, 8.427], [8.848, 3.365, 5.318], [7.484, 2.604, 12.145], [4.233, 8.568, 6.987], [7.992, 8.707, 10.616], [8.825, 3.244, 9.83], [7.244, 10.468, 6.317], [8.555, 5.945, 5.547], [9.135, 7.288, 6.267], [9.441, 3.93, 16.548], [5.158, 2.282, 9.054], [8.223, 7.359, 7.626], [0.26, 7.228, 6.444], [1.817, 6.752, 6.48], [8.934, 8.699, 5.465], [1.282, 0.187, 11.227], [0.615, 0.901, 24.408], [4.634, 4.419, 20.724], [3.21, 2.651, 23.323], [9.87, 7.771, 20.562], [8.458, 6.151, 23.299], [3.452, 2.653, 21.242], [2.094, 4.4, 23.027], [4.901, 8.532, 20.096], [7.338, 4.402, 23.015], [2.715, 9.472, 19.382], [4.581, 2.655, 24.796], [7.023, 9.646, 24.833], [5.875, 0.9, 24.419], [9.317, 6.876, 18.78], [3.211, 6.153, 23.32], [7.387, 2.366, 19.154], [8.456, 9.651, 23.298], [1.767, 2.649, 24.844], [6.098, 5.227, 16.307], [0.588, 5.923, 20.934], [5.614, 5.951, 13.791], [5.875, 4.401, 24.416], [9.825, 2.651, 24.774], [0.62, 4.399, 24.409], [1.321, 8.067, 19.801], [8.511, 1.248, 14.016], [6.451, 0.301, 20.068], [4.62, 0.907, 22.837], [4.62, 7.901, 22.836], [7.024, 6.151, 24.83], [1.766, 6.152, 24.836], [1.231, 0.358, 19.613], [7.34, 7.9, 23.012], [9.867, 0.904, 22.818], [8.686, 2.61, 21.181], [5.901, 2.834, 20.523], [9.868, 7.905, 22.82], [5.469, 4.992, 18.816], [0.644, 2.827, 20.41], [5.877, 7.899, 24.414], [7.33, 6.185, 19.42], [7.023, 2.652, 24.832], [0.619, 7.902, 24.407], [-0.024, 6.485, 16.416], [3.208, 9.654, 23.319], [4.579, 9.654, 24.791], [3.416, 2.742, 17.145], [1.765, 9.652, 24.84], [0.811, 0.066, 16.963], [8.19, 4.298, 19.244], [4.714, 1.111, 20.841], [3.342, 10.01, 21.217], [9.826, 6.152, 24.774], [4.579, 6.153, 24.796], [0.686, 4.792, 18.498], [2.041, 6.061, 19.621], [5.934, 6.164, 20.938], [2.105, 2.415, 19.018], [10.289, 9.014, 17.504], [9.799, 4.33, 20.62], [8.456, 2.652, 23.3], [10.01, 0.977, 20.596], [2.092, 0.904, 23.024], [9.868, 4.4, 22.822], [4.908, 1.37, 12.335], [2.094, 7.905, 23.026], [4.618, 4.406, 22.836], [9.335, 9.635, 21.102], [9.823, 9.657, 24.773], [7.339, 0.901, 23.021], [2.705, -0.455, 17.383], [4.622, 0.954, 17.016], [3.724, 1.035, 19.1], [4.311, 3.779, 14.874], [4.808, 6.177, 17.769], [9.559, 5.987, 13.978], [3.585, 5.428, 16.679], [7.249, 3.567, 14.499], [6.226, 9.242, 19.265], [5.091, 0.632, 13.709], [9.062, 9.135, 14.073], [3.55, 7.122, 18.531], [0.277, 4.737, 16.773], [5.057, 7.18, 11.351], [-0.046, 6.839, 14.822], [3.905, 8.208, 13.583], [9.968, 7.543, 17.524], [0.127, 0.254, 10.034], [3.455, 6.26, 21.163], [6.179, 7.204, 17.89], [4.332, 6.854, 12.892], [7.96, 10.218, 13.36], [7.56, 7.359, 11.401], [4.846, 7.3, 21.25], [8.92, 1.158, 18.994], [6.206, 2.003, 17.654], [7.559, 8.288, 19.763], [8.6, 6.155, 21.137], [0.842, 7.963, 14.359], [3.533, 1.602, 11.372], [0.898, 1.98, 17.578], [6.064, 1.999, 11.586], [5.652, 9.768, 17.747], [1.621, 4.128, 15.72], [5.869, 4.597, 14.836]]}, "run_times": ["melt and quench of 2 cells with the learned potential PET-MAD, 64 runs (177 atoms): 2,160 to 5,797 s each on 4 vCPUs (AMD EPYC, Intel Xeon).", "r²SCAN relaxation, 128 runs (177 atoms): 133 to 955 s each on 16 vCPUs (AMD EPYC, Intel Xeon).", "HSE06 single point, 4 runs (177 atoms): 702 to 1,275 s each on 16 vCPUs (AMD EPYC, Intel Xeon)."]}